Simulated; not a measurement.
{"formula": "GeO", "space_group": "Pca2_1", "property": "lattice thermal conductivity", "of": {"temperature_K": 300}, "method": {"name": "the phonons' Boltzmann equation with three-phonon, four-phonon and isotope scattering, and wave-like tunnelling between branches, on forces from r²SCAN+rVV10", "program": "The DFT code, phono3py 4.13 and FourPhonon 1.3, with our own scripts for the force constants", "known_error": "In our test of r²SCAN+rVV10 near 300 K on 14 crystals of layers or chains, and none of molecules, it was typically a factor of 1.4 from the measured value, and mostly too high."}, "notes": ["The conductivity is a mean over directions, for the perfect lattice as it is at 0 K, whether or not that survives to this temperature.", "The force constants were fitted to the forces in 178 randomly displaced supercells, with Born charges found by perturbation theory with r²SCAN.", "Across weak bonds the value is the least sure: in three layered crystals, other random supercells moved it by 11 to 24%, and the ratio of the best direction to the worst by up to 37%.", "The strongest bonds set the cubic forces' share, which says little of a loosely held atom.", "The carriers' medians are weighted by the heat that each mode carries, and that of the free path needn't be the product of the other two. These medians follow whichever modes still carry the heat, so more scattering can raise them.", "The carriers' speed along a direction is only its part that way, and the figures that name no direction are of the mean.", "Branches are counted from the lowest at each wavevector.", "The phonons' mesh has 1,331 wavevectors, and a listed mode's share of the heat is that of all its equivalent wavevectors together. The modes nearest Γ also stand for the longer waves that the mesh misses, so their shares, and those of the lowest frequencies, depend on the mesh.", "Tunnelling between branches is in the conductivity, and is left out of the shares of the heat and of the medians.", "The grains' walls are taken to scatter every phonon. The values by axis within one grain have the bulk crystal's tunnelling.", "Wavevectors q are in the reciprocal axes of the conventional cell.", "The remaining notes are on the crystal's structure and ground state.", "The gap in r²SCAN+rVV10 is typically 20 to 30% too narrow, by our tests."], "structure": {"cell": {"a": 5.054, "b": 5.268, "c": 4.739}, "sites": [["Ge", "4a", 0.0372, 0.22, 0], ["O", "4a", 0.1232, 0.0951, 0.369]], "relaxed_in": "r²SCAN+rVV10", "starting_structure": "a guess, made by putting other elements into another crystal's structure, and relaxing or resizing it with learned potentials"}, "values": {"conductivity_W_per_m_K": 12, "conductivity_by_axis_W_per_m_K": {"a": 11, "b": 3.7, "c": 22}, "isotopically_pure_conductivity_W_per_m_K": 13, "conductivity_in_100_nm_grains_W_per_m_K": 6.7, "conductivity_by_axis_within_one_100_nm_grain_W_per_m_K": {"a": 6.2, "b": 1.7, "c": 12}, "frequency_below_which_heat_is_carried_in_100_nm_grains_cm-1": {"50%": 62, "90%": 141}, "percent_of_heat_by_the_lowest_three_branches_in_100_nm_grains": 82, "lattice_thermal_diffusivity_mm2_per_s": 5.8, "isochoric_heat_capacity_MJ_per_m3_K": 2.15, "heat_carriers": {"median_free_path_nm": 91, "median_speed_km_per_s": 2.3, "median_lifetime_ps": 34, "percent_of_heat_capacity_that_carries_half_the_heat": 1.6}, "heat_carriers_along_the_best_direction": {"median_speed_km_per_s": 2.2, "median_lifetime_ps": 30, "percent_of_heat_capacity_that_carries_half_the_heat": 1.2}, "heat_carriers_along_the_worst_direction": {"median_speed_km_per_s": 1.4, "median_lifetime_ps": 57, "percent_of_heat_capacity_that_carries_half_the_heat": 0.29}, "frequency_below_which_heat_is_carried_cm-1": {"50%": 48, "90%": 101}, "percent_of_heat_by_frequency_cm-1": {"0 to 20": 10, "20 to 40": 29, "40 to 60": 26, "60 to 80": 17, "80 to 100": 8, "100 to 120": 3, "120 to 140": 2, "140 to 160": 2, "over 160": 4}, "percent_of_heat_by_branch": {"1": 25, "2": 33, "3": 32, "4": 2, "5": 1, "6": 1, "7 to 24": 6}, "modes_that_carry_the_most_heat": [{"branch": 3, "at": "q = (0, 1/11, 1/11)", "equivalent_wavevectors": 4, "frequency_cm-1": 31, "speed_km_per_s": 4.6, "lifetime_ps": 80, "percent_of_heat": 2.2}, {"branch": 3, "at": "q = (0, 0, 1/11)", "equivalent_wavevectors": 2, "frequency_cm-1": 32, "speed_km_per_s": 4.9, "lifetime_ps": 100, "percent_of_heat": 2.0}, {"branch": 3, "at": "q = (1/11, 1/11, 1/11)", "equivalent_wavevectors": 8, "frequency_cm-1": 38, "speed_km_per_s": 4.0, "lifetime_ps": 51, "percent_of_heat": 1.9}, {"branch": 2, "at": "q = (1/11, 1/11, 1/11)", "equivalent_wavevectors": 8, "frequency_cm-1": 26, "speed_km_per_s": 2.8, "lifetime_ps": 97, "percent_of_heat": 1.9}, {"branch": 2, "at": "q = (1/11, 0, 0)", "equivalent_wavevectors": 2, "frequency_cm-1": 18, "speed_km_per_s": 3.0, "lifetime_ps": 220, "percent_of_heat": 1.5}, {"branch": 1, "at": "q = (0, 0, 1/11)", "equivalent_wavevectors": 2, "frequency_cm-1": 14, "speed_km_per_s": 2.1, "lifetime_ps": 420, "percent_of_heat": 1.5}, {"branch": 2, "at": "q = (1/11, 1/11, 0)", "equivalent_wavevectors": 4, "frequency_cm-1": 21, "speed_km_per_s": 2.8, "lifetime_ps": 140, "percent_of_heat": 1.3}, {"branch": 2, "at": "q = (1/11, 0, 1/11)", "equivalent_wavevectors": 4, "frequency_cm-1": 26, "speed_km_per_s": 2.9, "lifetime_ps": 110, "percent_of_heat": 1.3}], "heat_capacity_weighted_anharmonic_linewidth_percent_of_frequency": 1.5, "cubic_forces_at_classical_thermal_displacements_percent_of_harmonic": 17, "four_phonon_percent_of_heat_carrying_phonons_scattering": 7, "tunnelling_percent_of_conductivity": 1}, "ground_state": {"method": "r²SCAN+rVV10", "program": "dft", "energy_above_hull_meV_per_atom": 170, "magnetic_order": "none"}, "notes_on_the_results": {"notes": ["The conductivity would be 8% higher without four-phonon scattering, and 4% lower in the relaxation-time approximation.", "Our own correction for the longest sound waves, which phono3py's mesh samples poorly, gives 9% of the conductivity.", "By the fitted force constants, the lowest optical mode at Γ is 116 cm⁻¹, moving the atoms mostly along b, with 70% of its kinetic energy on Ge and 30% on O; and the lowest mode of the waves that double the cell, at q = (0, 1/2, 0), is 27 cm⁻¹, moving the atoms mostly along a, with 82% of its kinetic energy on Ge and 18% on O. Under 40 cm⁻¹ the fit can be off by tens of cm⁻¹, and can hide a weak instability.", "A separate calculation of its harmonic spectrum, by frozen waves, found no imaginary mode at its own wavevectors."]}, "run_times": {"this_property": ["Drawing of randomly displaced supercells: 1 s on 4 vCPUs (Intel Xeon).", "r²SCAN+rVV10 single point, 74 runs: from 5 s (32 atoms, 12 k-points) to 20 s (40 atoms, 2×2×2 k-mesh) on 16 vCPUs (AMD EPYC), summing to 10 min.", "r²SCAN+rVV10 single point, 108 runs: from 8 s (24 atoms, 2×2×2 k-mesh) to 36 s (40 atoms, 6 k-points) on 4 vCPUs, summing to 25 min.", "r²SCAN DFPT permittivity and Born charges with their ground state (8 atoms, 108 k-points, further k-points of its own for the field's response): 10 s on 16 vCPUs (AMD EPYC).", "phono3py and FourPhonon, phonon Boltzmann transport with three-phonon scattering and randomly sampled four-phonon processes, after a fit of force constants to given forces (8 atoms, 1,331 three-phonon q-points): 2.6 min on 16 vCPUs (Intel Xeon).", "Together these used 5.2 vCPU-hours."]}}